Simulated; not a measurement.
{"formula": "SrZrTeO6", "space_group": "P-31c", "property": "spin–orbit splittings at the band edges", "method": {"name": "r²SCAN with spin–orbit coupling", "program": "dft", "known_error": "In our tests on 11 semiconductors with no atom heavier than tellurium, r²SCAN's split-off energies were typically 5% under the measured ones (in Carrier and Wei, arXiv:cond-mat/0403409), while its gaps are usually too narrow, and its spin splittings have had only one test against measurement (Sakano et al., arXiv:1205.3005)."}, "notes": ["The bands, and so the gap, were made self-consistent with spin–orbit coupling, with no atom moved.", "The crystal has an inversion, which with time reversal keeps every level twofold, so no band's spins are split.", "The remaining notes are on the crystal's structure and ground state.", "The gap in r²SCAN is typically 20 to 30% too narrow, by our tests."], "values": {"r²SCAN_gap_without_the_coupling_eV": 3.68, "r²SCAN_gap_with_the_coupling_eV": 3.68, "valence_top_at": "M", "conduction_bottom_at": "Γ", "valence_spin_splitting_meV": 0, "valence_spin_splitting_coefficient_α_eV_Å": 0, "conduction_spin_splitting_meV": 0, "conduction_spin_splitting_coefficient_α_eV_Å": 0}, "structure": {"cell": {"a": 5.418, "c": 10.512}, "sites": [["Sr", "2b", 0, 0, 0], ["Zr", "2c", "1/3", "2/3", 0.25], ["Te", "2d", "2/3", "1/3", 0.25], ["O", "12i", 0.0242, 0.3891, 0.6465]], "relaxed_in": "r²SCAN", "starting_structure": "a calculated one from the Alexandria database"}, "ground_state": {"method": "r²SCAN", "program": "dft", "energy_above_hull_meV_per_atom": 21, "magnetic_order": "none"}, "notes_on_the_results": {"notes": ["Without the coupling, neither edge is a threefold level that lies clear of the other bands, so no split-off energy is given."]}, "run_times": {"this_property": ["r²SCAN+SOC single point with band energies (18 atoms, 48 k-points, with a search for the band edges over many further k-points): 23 s on 16 vCPUs (AMD EPYC)."]}}